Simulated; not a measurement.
{"formula": "MnAs", "space_group": "P6_3/mmc", "property": "orbital make-up of the electronic states", "method": {"name": "r²SCAN, with Löwdin's projections of the states", "program": "our DFT code", "known_error": "In our tests on 61 crystals, our DFT code and VASP agreed within 0.05 eV on a centre and 1 point on a share nine times in ten, but another choice of orbitals often changes a share by 10 to 60% of itself, and typically moves a centre by 0.1 eV, or by 0.3 for an early metal's d and 0.7 for a metal's p."}, "notes": ["Our DFT code projects the states on free atoms' orbitals, made orthogonal by Löwdin's method, and our own script averages over energy, so counts and shares are approximate.", "A shell's centre is the mean energy of the middle 80% of its filled states, over all its element's atoms, and its marks are the means around their 10% and 90% points. Its count includes its share of the bonds, so a formally empty shell has one too.", "Energies are from the Fermi level, and states are counted down to −12 eV, or −17 for As 4s and As 4p. A shell may have gaps between its marks, so its centre is a mean and needn't be a level. Weight in a distant band can pull a mark far out, and the centre too.", "Densities of states are of both spins, and are converged to about 5%, except beside narrow peaks and in dips. Those at the Fermi level are averaged over about 0.1 eV, so beside a steep edge they take in its tail.", "The rest of the states lies in shells that aren't named, such as most elements' outer s, or in no orbital, as between the atoms. Most metals' empty p shells aren't projected on, so their neighbours' counts and shares take in part of that weight.", "The remaining notes are on the crystal's structure and ground state.", "r²SCAN can give a metal moments that are too large, or that the real one lacks, and can choose the wrong order.", "r²SCAN's large moments on Mn made several metals' volumes over 5% too large in our tests."], "structure": {"cell": {"a": 3.749, "c": 5.72}, "sites": [["Mn", "2a", 0, 0, 0], ["As", "2c", "1/3", "2/3", 0.25]], "relaxed_in": "r²SCAN", "starting_structure": "a calculated one from the Materials Project"}, "values": {"filled_shells": {"Mn 3d": {"electrons_per_atom": 5.5, "centre_eV": -3.46, "lower_mark_eV": -5.0, "upper_mark_eV": -1.6}, "As 4s": {"electrons_per_atom": 1.8, "centre_eV": -11.51, "lower_mark_eV": -12.6, "upper_mark_eV": -7.1}, "As 4p": {"electrons_per_atom": 4.0, "centre_eV": -3.65, "lower_mark_eV": -5.8, "upper_mark_eV": -1.3}}, "states_at_the_fermi_level_per_eV_per_atom": 0.4, "mean_states_per_eV_per_atom_in_ranges_from_the_fermi_level": {"−1.5 to 0 eV": 0.33, "−0.3 to 0 eV": 0.4, "0 to 0.3 eV": 0.4, "0 to 1.5 eV": 0.71}, "shares_at_the_fermi_level_percent": {"Mn 3d": 52, "As 4p": 38, "As 4s": 3, "the rest": 7}, "states_at_the_fermi_level_per_eV_per_atom_of_its_element": {"Mn 3d": 0.42, "As 4s": 0.022, "As 4p": 0.3}}, "ground_state": {"method": "r²SCAN", "program": "our DFT code", "energy_above_hull_meV_per_atom": 0, "magnetic_order": "ferromagnetic"}, "notes_on_the_results": {"notes": ["Within 1.5 eV of the Fermi level the density of states, per eV and atom and averaged over about 0.1 eV, is highest (1.45) at the upper end of that range. Within 1.5 eV of the Fermi level it is lowest (0.27) at −0.90 eV.", "The remaining notes are on the crystal's structure and ground state.", "The crystal's relaxation began in space group Pnma with 8 atoms in the primitive cell, and ended within 0.03 Å of the higher symmetry of space group P6_3/mmc."]}, "run_times": {"this_property": ["Our DFT code, r²SCAN single point with density of states (8 atoms, 360 k-points, 2,160-point k-mesh for the density of states, spin-polarised): 64 s on 16 vCPUs (Intel Xeon)."]}}